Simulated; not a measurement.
{"formula": "MnPd6Ga2", "space_group": "C2/m", "property": "electric field gradients and quadrupole couplings", "method": {"name": "r²SCAN", "program": "our DFT code", "known_error": "In our tests on 74 crystals, none a known magnet or with a U, 83 quadrupole couplings lay typically 10% from the measured ones, but small ones can be far off, and in four salts with nearly degenerate d orbitals Fe's Mössbauer splittings were mostly 1.6 to 3 times too large."}, "notes": ["The gradients are for atoms at rest. Vzz is the tensor's principal value of largest size. A coupling is the size of eQVzz/h, for the isotope's tabulated quadrupole moment Q (Stone, IAEA, INDC(NDS)-0833, 2021). A site's number counts its element's sites in the structure's order.", "The gradients are those of the magnetic state, whose order, uneven filling of the orbitals or slight distortion can give a site a gradient or an asymmetry that the structure's symmetry forbids. Where it makes a site's atoms differ, the largest is given. An NQR line leaves out the hyperfine field of that order, which would split it.", "The remaining notes are on the crystal's structure and ground state.", "r²SCAN can give a metal moments that are too large, or that the real one lacks, and can choose the wrong order."], "caution": "Some of these results are doubtful; see the notes after them.", "structure": {"cell": {"a": 8.28, "b": 4.053, "c": 8.048, "beta": 101.91}, "sites": [["Mn", "2a", 0, 0, 0], ["Pd", "4i", 0.006, 0, 0.3191], ["Pd", "4i", 0.3374, 0, 0.4452], ["Pd", "4i", 0.3386, 0, 0.0989], ["Ga", "4i", 0.3168, 0, 0.7612]], "relaxed_in": "r²SCAN", "starting_structure": "a calculated one from the Alexandria database"}, "values": {"sites": {"Mn": {"Vzz_1e21_V_per_m2": -2.61, "asymmetry": 0.4, "isotope": "55Mn", "quadrupole_coupling_size_MHz": 20.8, "highest_NQR_line_MHz": 6.06}, "Pd1": {"Vzz_1e21_V_per_m2": 3.87, "asymmetry": 0.07, "isotope": "105Pd", "quadrupole_coupling_size_MHz": 61.7, "highest_NQR_line_MHz": 18.5}, "Pd2": {"Vzz_1e21_V_per_m2": 2.47, "asymmetry": 0.92, "isotope": "105Pd", "quadrupole_coupling_size_MHz": 39.4, "highest_NQR_line_MHz": 10.6}, "Pd3": {"Vzz_1e21_V_per_m2": 5.44, "asymmetry": 0.41, "isotope": "105Pd", "quadrupole_coupling_size_MHz": 86.8, "highest_NQR_line_MHz": 25.3}, "Ga": {"Vzz_1e21_V_per_m2": -1.61, "asymmetry": 0.21, "Vzz_axis": "at 17° to its shortest bond (to Pd)", "isotope": "69Ga", "quadrupole_coupling_size_MHz": 6.66, "highest_NQR_line_MHz": 3.36}}}, "ground_state": {"method": "r²SCAN", "program": "our DFT code", "energy_above_hull_meV_per_atom": 71, "magnetic_order": "antiferromagnetic"}, "notes_on_the_results": {"notes": ["By Löwdin's projections, Ga's p orbital along the axis of Vzz holds 0.80 electrons, and the two across it 0.77 each on average. These counts move charge from anions to cations, so they compare only between sites with like neighbours, and to about 0.03 electron. In our tests an imbalance of under 0.2 electron followed the gradient poorly.", "The gradient at Pd1, Pd2 and Pd3 is what is left of large parts that cancel. In our repeats of gradients over 0.3 × 10²¹ V/m² that passed our other checks, our DFT code's and VASP's sizes differed by over a quarter at 3 of 36 sites of Pd and 12 of 55 of Pt.", "At Mn, Pd1, Pd2 and Pd3, a coarser mesh of k-points may change the gradient by up to a quarter, or by 0.04 × 10²¹ V/m² where it is small.", "Where the asymmetry is near 1, Vzz's sign and axis say little."]}, "run_times": {"this_property": ["Our DFT code, r²SCAN single point with electric field gradients, 2 runs (18 atoms, spin-polarised): 42 s (336 k-points) and 72 s (720 k-points) on 16 vCPUs (AMD EPYC).", "Our DFT code, r²SCAN single point (18 atoms, 336 k-points, spin-polarised): 62 s on 16 vCPUs (AMD EPYC).", "Together these used 47 vCPU-minutes."]}}